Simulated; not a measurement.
{"formula": "TiAl2", "space_group": "Cmmm", "property": "plasma frequency and Fermi velocity", "method": {"name": "r²SCAN", "program": "The DFT code and BoltzTraP2 26.3.1", "known_error": "In our tests on 28 metals, its plasma frequencies missed the measured ones by 13% in the median and were mostly too high, most of all in the magnets Fe and FeSn, at 1.7 and 2.6 times the measured."}, "notes": ["BoltzTraP2 interpolated the bands from 342 irreducible k-points. The sums over the Fermi surface are at 300 K, without spin–orbit coupling. The plasma frequency is Drude's, unscreened. All electrons are taken to have one mean free path λ, which isn't calculated. Correlations that make electrons heavier are left out."], "structure": {"cell": {"a": 3.915, "b": 12.065, "c": 3.992}, "sites": [["Ti", "4i", 0, 0.3436, 0], ["Al", "2a", 0, 0, 0], ["Al", "2c", 0.5, 0, 0.5], ["Al", "4j", 0, 0.1725, 0.5]], "relaxed_in": "r²SCAN", "starting_structure": "a measured one from the Crystallography Open Database"}, "values": {"plasma_frequency_eV": 3.44, "rms_fermi_velocity_1e5_m_per_s": 4.44, "resistivity_times_mean_free_path_1e-16_ohm_m2": 19.9, "lowest_plasma_frequency_eV": 2.92, "highest_plasma_frequency_eV": 3.97, "resistivity_times_mean_free_path_along_best_axis_1e-16_ohm_m2": 15.7, "resistivity_times_mean_free_path_along_worst_axis_1e-16_ohm_m2": 25.4}, "ground_state": {"method": "r²SCAN", "program": "dft", "energy_above_hull_meV_per_atom": 0, "magnetic_order": "none"}, "notes_on_the_results": {"notes": ["The plasma frequency is 3.97 eV along a, 3.34 along b and 2.92 along c, with a root mean square of 3.44.", "The resistivity times λ is 15.7 × 10⁻¹⁶ Ω m² along a, 20.9 along b and 25.4 along c, with a harmonic mean of 19.9."]}, "run_times": {"this_property": ["r²SCAN single point with band energies, 2 runs (6 atoms, 480 k-points): 5 s (bands at 149 k-points) and 10 s (bands at 320 k-points) on 4 vCPUs (AMD EPYC).", "r²SCAN single point with band energies (6 atoms, 480 k-points, bands at 342 k-points): 7 s on 16 vCPUs (AMD EPYC).", "BoltzTraP2, band interpolation and Boltzmann transport, 2 runs (6 atoms, 4 bands): 4 s (149 irreducible k-points) and 6 s (342 irreducible k-points) on 4 vCPUs (Intel Xeon).", "Together these used 3.5 vCPU-minutes."]}}